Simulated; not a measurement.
{"formula": "Rb4KTl3I8", "space_group": "R-3m", "property": "relaxed structure and formation energy", "method": {"name": "r²SCAN+rVV10", "program": "our DFT code"}, "notes": ["A learned potential took the relaxation's first steps, and DFT finished it. No distortion of lower symmetry was looked for, except any that an order of spins or orbitals brings, so the crystal may be unstable against one.", "The values with spin–orbit coupling rest on a further run, with no atom moved. All the others leave it out. In our tests on six compounds, our DFT code and VASP differed by 0.01 eV per atom on average in the coupling's effect on the formation energy.", "The hull is built from a list of measured and predicted phases of these elements, in the same method. Most of those were relaxed by a learned potential and then loosely by DFT, which in a few left the potential's cell as it was.", "Without spin–orbit coupling, which lowers free atoms of Tl, Pb, Bi and Po, the cohesive energy is too high.", "A label such as Rb1 counts that element's sites, in the structure's order.", "The formation energy is relative to bcc Rb, bcc K, hcp Tl and solid I₂.", "Our list of phases has no other structure of this formula, so none was compared.", "Without spin–orbit coupling, the gap in r²SCAN+rVV10 of a halide of Tl or Pb is typically about 10% too narrow.", "With spin–orbit coupling a gap in r²SCAN+rVV10 is usually too narrow, so it needn't be nearer the real one than the gap without."], "caution": "Some of these results are doubtful; see the notes after them.", "structure": {"cell": {"a": 10.09, "c": 24.75}, "sites": [["Rb", "3a", 0, 0, 0], ["Rb", "9e", 0.5, 0, 0], ["K", "3b", 0, 0, 0.5], ["Tl", "9d", 0.5, 0, 0.5], ["I", "6c", 0, 0, 0.2463], ["I", "18h", 0.1668, 0.8332, 0.0873]], "relaxed_in": "r²SCAN+rVV10", "before_relaxation": {"source": "a calculated one from the Alexandria database", "space_group": "R-3m", "cell": {"a": 10.317, "c": 25.284}, "sites": [["Rb", "3a", 0, 0, 0], ["Rb", "9e", 0.5, 0, 0], ["K", "3b", 0, 0, 0.5], ["Tl", "9d", 0.5, 0, 0.5], ["I", "6c", 0, 0, 0.2462], ["I", "18h", 0.1665, 0.8335, 0.0873]]}}, "values": {"formation_energy_eV_per_atom": -1.325, "energy_above_hull_meV_per_atom": 13, "cohesive_energy_eV_per_atom": 2.76, "band_gap_eV": 3.62, "density_g_per_cm3": 4.59, "volume_Å3_per_atom": 45.46, "magnetic_order": "none", "formation_energy_with_spin_orbit_eV_per_atom": -1.284, "band_gap_with_spin_orbit_eV": 3.24, "dimensions_of_bonding": 3, "is_polar": false, "nearest_neighbours_Å": {"K–I": 3.51, "Tl–I": 3.51, "Rb–I": 3.62}, "neighbours": {"Rb1": "6 I at 3.63 Å [RbI₆ octahedron]", "Rb2": "6 I (2 at 3.62 and 4 at 3.63 Å) [RbI₆ octahedron]", "K": "6 I at 3.51 Å [KI₆ octahedron]", "Tl": "6 I (4 at 3.51 and 2 at 3.52 Å) [TlI₆ octahedron]", "I1": "3 Tl at 3.52 Å and 3 Rb at 3.62 Å", "I2": "1 K at 3.51 Å, 2 Tl at 3.51 Å and 3 Rb at 3.63 Å"}, "lowest_mixture_of_other_formulas": [{"formula": "RbI", "space_group": "Fm-3m", "share_of_atoms": 0.5, "formation_energy_eV_per_atom": -1.71, "structure_is_from": "the Materials Project"}, {"formula": "TlI", "space_group": "Cmcm", "share_of_atoms": 0.375, "formation_energy_eV_per_atom": -0.724, "structure_is_from": "the Materials Project"}, {"formula": "KI", "space_group": "Fm-3m", "share_of_atoms": 0.125, "formation_energy_eV_per_atom": -1.693, "structure_is_from": "the Materials Project"}], "energy_above_that_mixture_meV_per_atom": 13}, "notes_on_the_results": {"notes": ["Through its 6 I, Tl shares edges with 4 Tl. That count leaves out Rb and K.", "No moments survive from a start with parallel spins.", "Whether the band gap is direct is left open, since the calculated cell is nearly 4 copies of a smaller one, whose bands it folds together."], "on_the_method": {"known_error": "On compounds with a large volume per atom in our tests, it missed measured formation enthalpies by 0.06 eV per atom and volumes by 1.7% on average. Its competing phases and elements may have used any of our builds. Put on one zero, their energies agreed within 0.13 meV per atom in nine of ten, but about one magnetic run in fifty ended in another state."}}, "run_times": {"relaxation_and_ground_state": ["The learned potential PET-MAD, first guess at the structure, which DFT may not use (16 atoms): 11 s on 4 vCPUs (AMD EPYC).", "Our DFT code, r²SCAN+rVV10 single point, 2 runs (16 atoms): 21 s (2×2×2 k-mesh) and 40 s (16 k-points, spin-polarised) on 4 vCPUs (Intel Xeon).", "Our DFT code, r²SCAN+rVV10 relaxation, 2 runs (16 atoms): 12 s (16 k-points, 6 steps) and 15 s (4×4×4 k-mesh, 2 steps) on 16 vCPUs (Intel Xeon).", "Our DFT code, r²SCAN+rVV10 single point with band energies (16 atoms, 16 k-points, bands at 13 k-points): 10 s on 16 vCPUs (Intel Xeon).", "Our DFT code, r²SCAN+rVV10 single point with band energies (16 atoms, 16 k-points, bands at 9 k-points): 32 s on 4 vCPUs (Intel Xeon).", "Our DFT code, r²SCAN+rVV10+SOC single point with band energies, 2 runs (16 atoms, 2×2×2 k-mesh): 17 s (bands at 6 k-points) and 22 s (with a search for the band edges over many further k-points) on 16 vCPUs (Intel Xeon).", "Together these used 27 vCPU-minutes."]}}